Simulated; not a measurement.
{"fragment": "SiCl2I", "formula": "SiCl2I", "face": "HfSi(210)", "about": "Part of a network of reactions for the thermal atomic layer deposition of HfSi on itself. The slab was cut from the crystal at rev-vdW-DF2's lattice (a = 6.878, b = 3.778, c = 5.234 Å), and is 6.0 Å thick, with its lowest 42% of atoms held and Si outermost. In rev-vdW-DF2 it had the lowest surface energy of 39 endings of 9 low-index faces that aren't polar, each in its smallest cell, at chemical potentials midway between those of the film's equilibria with its two neighbouring solids. In rev-vdW-DF2's tests of this slab with Cl, CO and an adatom, a finer k-mesh than the energies' moved an energy of adsorption by up to 0.004 eV (0.2%), a wider cell (where the site was the same) by 0.009 eV (0.5%), and more held layers by 0.07 eV (4.1%), where the percentages are of those energies' mean size.", "method": "Plane-wave PAW DFT. rev-vdW-DF2 made the structures and vibrations, from starts that learned potentials proposed, and r²SCAN+rVV10, optB88-vdW and RPBE are single points on those structures. optB88-vdW is close kin to rev-vdW-DF2, so their agreement shows little, and RPBE has no dispersion, so it binds large fragments too weakly. A star marks what is adsorbed. Each fragment is alone in its cell on a clean face, where a film that grows is crowded and rough. Energies are electronic, with no zero-point energy unless they say so. The slab is Hf24Si24, with its lowest 20 atoms held, in a cell of 1.07 nm² by 22.5 Å, with a dipole correction. Its k-mesh is 2×2 shifted for structures and 3×3 for energies, which are extrapolated from a Gaussian smearing of 0.2 eV. Each energy had a search for lower electronic states. rev-vdW-DF2's also tested for a magnet, and the other methods have spin only where it found one. Free molecules and solids were relaxed in rev-vdW-DF2 too, in cells and meshes of their own, and each method has one cutoff for them and the slab. Atoms count as bonded within 1.22 times the sum of their covalent radii plus 0.1 Å, and hollows of different stacking aren't told apart. Wavenumbers are with the slab held still, so by the reduced mass the stretch of a bond to one of its atoms is too low, by up to about half where that atom is much the lighter.", "search": "The learned potential PET-MAD relaxed 112 starts, which were made by docking it at random sites. It then tried 64 changes to the lowest. Another learned potential relaxed 144 more starts. DFT relaxed 5 of the proposed structures.", "known_errors": ["Against 9 binding energies of H, O and small molecules on Ru, Rh and Ir, derived from measurements, the mean absolute error was 0.33 eV (29% of the mean size) in rev-vdW-DF2, 0.49 (43%) in r²SCAN+rVV10, 0.33 (29%) in optB88-vdW and 0.29 (25%) in RPBE. In rev-vdW-DF2, all of them were too strong. RPBE's error is mostly that of NH₃ and two alkanes, which it binds too weakly or not at all. In rev-vdW-DF2, 7 differences between them of over 0.2 eV (0.61 on average) were 25% off, and 100% had the right sign. So rev-vdW-DF2 missed our pass mark (0.2 eV and 25%, with differences under 50% off and 85% right in sign). Trends between faces are barely tested. No measured case had a halogen, a precursor or a large ligand, or was on Mo or a compound.", "A random 75 early fragments were searched again, about three times as hard and from another seed. In rev-vdW-DF2 that found a state over 0.1 eV lower (3% of a mean formation energy) in 6 of them, by at most 0.8 eV. The larger ones among them had had about 50 to 65 starts on PET-MAD, where later ones have 112."], "first_starts_that_became_something_else_on_PET-MAD": {"SiCl2* + I*": 40, "SiClI* + Cl*": 11, "SiCl* + Cl* + I*": 5, "SiI* + 2 Cl*": 1, "others": 1}, "formation_energy_eV": {"reaction": "2 HCl(g) + SiH4(g) + HI(g) → SiCl2I* + 3.5 H2(g)", "rev-vdW-DF2": -4.46, "r²SCAN+rVV10": -4.47, "optB88-vdW": -4.56, "RPBE": -3.07, "range": "1.49 eV, 36% of their mean size (0.10 eV without RPBE)", "signs": "agree"}, "in_rev-vdW-DF2": {"bonded": "Cl to 1 Hf; Si to 1 Hf; I to 1 Hf", "bonds_to_the_slab_Å": {"Cl1–Hf(s)": [2.61], "Si2–Hf(s)": [2.64], "I4–Hf(s)": [2.99]}, "own_bonds_Å": {"Cl1–Si2": 2.31, "Si2–Cl3": 2.1, "Si2–I4": 2.75}, "bader_charge_e": -0.79, "bader_charges_e": {"Cl1": -0.7, "Si2": 1.07, "Cl3": -0.73, "I4": -0.43}, "work_function_eV": {"clean": 4.4, "with_it": 4.88}, "d_band_centre_of_the_bonded_atoms_when_clean_eV": 1.4, "largest_move_of_a_slab_atom_Å": 0.17, "wavenumbers_cm-1": "41 42 55 86 88 107 123 173 191 220 306 483", "poses_and_their_eV_above_it_on_the_structures_mesh": [["Cl to 1 Hf; Si to 1 Hf; I to 1 Hf", 0.0], ["Si to 1 Hf; Cl to 1 Hf; I to 1 Hf", 0.0], ["Si to 1 Hf; Cl to 1 Hf; I to 1 Hf", 0.03], ["Cl to 1 Hf (×2); Si to 1 Hf", 0.17], ["Si to 1 Hf; Cl to 1 Hf; I to 1 Hf", 0.24]], "structure_Å": "Cl1 0.00 0.00 2.23; Si2 0.70 2.13 1.71; Cl3 1.97 2.41 3.36; I4 -1.58 3.37 2.62; Hf(s) 0.40 -0.65 -0.26; Hf(s) 1.07 2.57 -0.86; Hf(s) -1.96 3.97 -0.28"}, "run_times": ["a search for a fragment's poses with the learned potential PET-MAD (52 atoms): 369 s on 16 vCPUs (Intel Xeon).", "relaxations with a learned potential, and not DFT (52 atoms): 11 s on one shared H100.", "rev-vdW-DF2 relaxation of a slab, 6 runs (48 to 52 atoms): 64 to 198 s each on 16 vCPUs (AMD EPYC, Intel Xeon).", "rev-vdW-DF2 single point on a slab, with a search for lower electronic states, 3 runs (48 to 52 atoms): 25 to 260 s each on 16 vCPUs (Intel Xeon).", "r²SCAN+rVV10 single point on a slab, with a search for lower electronic states, 2 runs (48 to 52 atoms): 90 to 135 s each on 16 vCPUs (AMD EPYC).", "optB88-vdW single point on a slab, with a search for lower electronic states, 2 runs (48 to 52 atoms): 48 to 50 s each on 16 vCPUs (AMD EPYC).", "RPBE single point on a slab, with a search for lower electronic states, 2 runs (48 to 52 atoms): 24 to 37 s each on 16 vCPUs (AMD EPYC).", "rev-vdW-DF2 force constants of an adsorbate by finite differences in the DFT code (52 atoms): 490 s on 16 vCPUs (Intel Xeon)."]}